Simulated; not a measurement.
{"formula": "NbPdAl2", "space_group": "P4/mmm", "property": "orbital make-up of the electronic states", "method": {"name": "r²SCAN, with Löwdin's projections of the states", "program": "our DFT code", "known_error": "In our tests on 61 crystals, our DFT code and VASP agreed within 0.05 eV on a centre and 1 point on a share nine times in ten, but another choice of orbitals often changes a share by 10 to 60% of itself, and typically moves a centre by 0.1 eV, or by 0.3 for an early metal's d and 0.7 for a metal's p."}, "notes": ["Our DFT code projects the states on free atoms' orbitals, made orthogonal by Löwdin's method, and our own script averages over energy, so counts and shares are approximate.", "A shell's centre is the mean energy of the middle 80% of its filled states, over all its element's atoms, and its marks are the means around their 10% and 90% points. Its count includes its share of the bonds, so a formally empty shell has one too.", "Energies are from the Fermi level, and states are counted down to −12 eV, or −17 for Nb 4d and Al 3p. A shell may have gaps between its marks, so its centre is a mean and needn't be a level. Weight in a distant band can pull a mark far out, and the centre too.", "Densities of states are of both spins, and are converged to about 5%, except beside narrow peaks and in dips. Those at the Fermi level are averaged over about 0.1 eV, so beside a steep edge they take in its tail.", "The rest of the states lies in shells that aren't named, such as most elements' outer s, or in no orbital, as between the atoms. Most metals' empty p shells aren't projected on, so their neighbours' counts and shares take in part of that weight."], "values": {"filled_shells": {"Nb 4d": {"electrons_per_atom": 4.4, "centre_eV": -2.24, "lower_mark_eV": -4.9, "upper_mark_eV": -0.5}, "Pd 4d": {"electrons_per_atom": 9.4, "centre_eV": -4.2, "lower_mark_eV": -6.2, "upper_mark_eV": -2.3}, "Al 3p": {"electrons_per_atom": 2.2, "centre_eV": -3.85, "lower_mark_eV": -7.5, "upper_mark_eV": -1.0}}, "states_at_the_fermi_level_per_eV_per_atom": 0.35, "mean_states_per_eV_per_atom_in_ranges_from_the_fermi_level": {"−1.5 to 0 eV": 0.44, "−0.3 to 0 eV": 0.42, "0 to 0.3 eV": 0.3, "0 to 1.5 eV": 0.43}, "shares_at_the_fermi_level_percent": {"Nb 4d": 58, "Al 3p": 25, "Pd 4d": 11, "the rest": 7}, "states_at_the_fermi_level_per_eV_per_atom_of_its_element": {"Nb 4d": 0.82, "Pd 4d": 0.15, "Al 3p": 0.18}}, "structure": {"cell": {"a": 2.905, "c": 7.309}, "sites": [["Nb", "1a", 0, 0, 0], ["Pd", "1b", 0, 0, 0.5], ["Al", "2h", 0.5, 0.5, 0.2758]], "relaxed_in": "r²SCAN", "starting_structure": "a calculated one from the Alexandria database"}, "ground_state": {"method": "r²SCAN", "program": "our DFT code", "energy_above_hull_meV_per_atom": 70, "magnetic_order": "none"}, "notes_on_the_results": {"notes": ["Within 1.5 eV of the Fermi level the density of states, per eV and atom and averaged over about 0.1 eV, is highest (0.77) at +1.35 eV. Within 1.5 eV of the Fermi level it is lowest (0.28) at +0.25 eV."]}, "run_times": {"this_property": ["Our DFT code, r²SCAN single point with density of states (4 atoms, 720 k-points, 4,761-point k-mesh for the density of states): 21 s on 4 vCPUs (Intel Xeon)."]}}